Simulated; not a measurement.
{"material": "HfO2 with Y on 12.5% of the cation sites and F on 6.25% of the anion sites, stress-free", "series": ["Fluorite oxides with 4 Y on cation sites and 4 F on anion sites, in a cell of 32 formula units, stress-free: the host changes", "HfO2 with 4 X on cation sites and 4 F on anion sites, in a cell of 32 formula units, stress-free: the element X changes", "HfO2 with n Y on cation sites and n F on anion sites, in a cell of 32 formula units, stress-free: the number n changes"], "method": "Plane-wave PAW DFT in our DFT code, with static nuclei, in a neutral periodic cell of 32 formula units, Hf28Y4O60F4. Structures were searched with the learned potential PET-MAD, which also proposed the steps, and relaxed on r²SCAN+rVV10's forces at the k-point (¼, ¼, ¼). Values in r²SCAN, PBEsol and LDA are each relaxed again in that functional, on its own lattice, and HSE06's are single points on the r²SCAN+rVV10 structures. Energies, gaps and charges are taken on four k-points that include Γ, after a search for lower electronic states, which also tries spin in the main method, and in the others if the gap is narrow. A gap is between the last filled and the first empty level there, a defect's included. The smooth cutoff is centred at 570 eV, or 510 eV in HSE06. The cell's edges are free and its angles held, but for the monoclinic phase's own. The polar phase's long axis is a, its polar and spacer layers alternate along b, and its polar axis is c. Space groups are those of the pure oxides. Each phase was tested for a plateau by relaxing its atoms further, towards 0.001 eV/Å, and then its cell if they moved, and any fall of over 0.5 meV per formula unit was kept. The cations are in one fixed quasi-random arrangement. Coordinations are Hoppe's effective ones, with their weighted bond lengths. PET-MAD tried each compensating vacancy or guest anion on each site in turn, separately in each stress-free phase. The search for the tetragonal phase leans against forms in which Hf and Zr lose their eighth bond, and of two searches for a sevenfold phase, one that keeps it whole is preferred to one that half collapses. Two cells' levels are lined up by the mean electrostatic potential at their O atoms. There is no vibrational, surface or interface energy.", "known_errors": ["The checks against measurements give mean differences, for r²SCAN+rVV10 unless another method is named. Our marks were set beforehand. A value's is in brackets, and changes between compositions or stresses have to be within 50% of their size, with 80% going the right way.", "The polar phase's lattice constants, against measured ones of HfO2 with Ce, Y or Zr and of ZrO2: 0.6% off on 16 values (mark 1%). This met our marks.", "The HSE06 gap, against a film of Hf0.5Zr0.5O2: 6% too high on 1 value (mark 10%). This met our marks.", "The tetragonal phase's energy over the monoclinic's at 0 K, against the heats of that change in hot HfO2 and ZrO2: 28% too high on 2 values (mark 30%); the change is 98% off. This missed our marks.", "Whether the dopants with which one lab found a high remanent polarisation (Y, La, Sr, Ba, Nd, Sm and Er) favour polar over monoclinic HfO2, at 6.25%, more than those with a low one (Al, Ga, In, Mg, Co and Ni): 42 of 42 pairs go the right way. This met our marks. The order within either group wasn't tested.", "Which way HfO2's phases move with more Y, Sr, Ba, Mg or Ce, against experiment: 5 of 6 go the right way. This met our marks. The wrong one is Mg's.", "Other dopants weren't checked, nor the effects of vacancies or strain.", "VASP's r²SCAN+rVV10 differs by 6% on 23 energies (of 36 meV per formula unit on average).", "In undoped crystals, on 33 energies (of 47 meV per formula unit on average), the differences from the RPA are 6% for r²SCAN+rVV10, 33% for r²SCAN, 13% for PBEsol, 35% for LDA and 50% for HSE06.", "A doped cell's stress-free phases are searched twice, the second time harder. So a lower form may remain.", "Another quasi-random arrangement of the dopants changed 84 energies between phases by 24% on average, and 28 meV per formula unit at most."], "doubts": ["Some of these results are doubtful; see the notes after them."], "energy_over_the_polar_phase_meV_per_formula_unit": {"monoclinic (P2₁/c)": {"r²SCAN+rVV10": -35.5, "r²SCAN": -52.8, "PBEsol": -52.8, "HSE06": -63.9, "methods_agree_on_the_sign": "yes"}, "antipolar orthorhombic (Pbca)": {"r²SCAN+rVV10": -15.4, "r²SCAN": -13.0, "PBEsol": -12.9, "HSE06": -11.2, "methods_agree_on_the_sign": "yes"}, "tetragonal (P4₂/nmc)": {"r²SCAN+rVV10": 36.6, "r²SCAN": 35.6, "PBEsol": 32.1, "HSE06": 32.4, "methods_agree_on_the_sign": "yes"}, "non-polar orthorhombic (Pbcn)": {"r²SCAN+rVV10": 68.7, "r²SCAN": 31.3, "PBEsol": 66.1, "HSE06": 15.2, "methods_agree_on_the_sign": "yes among these, but there is no value in LDA"}}, "lowest_of_these": {"r²SCAN+rVV10": "monoclinic", "r²SCAN": "monoclinic", "PBEsol": "monoclinic", "LDA": "monoclinic", "HSE06": "monoclinic"}, "r²SCAN+rVV10_over_the_polar_phase_in_two_other_quasi_random_arrangements_searched_once_meV_per_formula_unit": [{"monoclinic": -28.9, "antipolar": -17.3, "tetragonal": 59.5, "Pbcn": 83.6}, {"monoclinic": -28.6, "antipolar": -11.1, "tetragonal": 43.0, "Pbcn": 81.0}], "changes": {"from": "HfO2, stress-free", "the monoclinic (P2₁/c) phase's energy over the polar phase's, in meV per formula unit": {"r²SCAN": 8.9, "PBEsol": 8.0, "HSE06": 5.4, "methods_agree_on_the_sign": "yes"}, "the antipolar orthorhombic (Pbca) phase's energy over the polar phase's, in meV per formula unit": {"r²SCAN+rVV10": 4.4, "r²SCAN": 3.0, "PBEsol": 3.8, "LDA": 5.0, "HSE06": 2.2, "methods_agree_on_the_sign": "yes"}, "the tetragonal (P4₂/nmc) phase's energy over the polar phase's, in meV per formula unit": {"r²SCAN+rVV10": -44.7, "r²SCAN": -47.1, "PBEsol": -43.2, "HSE06": -44.8, "methods_agree_on_the_sign": "yes"}, "the non-polar orthorhombic (Pbcn) phase's energy over the polar phase's, in meV per formula unit": {"r²SCAN+rVV10": 2.8, "r²SCAN": 10.9, "PBEsol": 3.5, "HSE06": 19.3, "methods_agree_on_the_sign": "yes among these, but there is no value in LDA"}, "the polar phase's gap, in eV": {"r²SCAN+rVV10": -0.08, "r²SCAN": -0.07, "PBEsol": -0.06, "LDA": -0.06, "HSE06": -0.07, "methods_agree_on_the_sign": "yes"}, "the polar phase's last filled and first empty levels, in eV": {"HSE06": [-0.04, -0.12]}}, "phases": {"polar orthorhombic (Pca2₁)": {"search": "PET-MAD relaxed 251 starts, of which 251 kept this phase, and r²SCAN+rVV10 refined 17.", "r²SCAN+rVV10": {"a_b_c_A": [5.258, 5.064, 5.1], "volume_per_cation_site_A3": 33.96, "by_element": {"Y": {"coordination": 6.8, "bond_A": 2.265, "bader_charge_e": 2.26}, "Hf": {"coordination": 6.7, "bond_A": 2.132, "bader_charge_e": 2.73}, "O": {"coordination": 3.4, "bond_A": 2.138, "bader_charge_e": -1.37}, "F": {"coordination": 2.9, "bond_A": 2.221, "bader_charge_e": -0.82}}, "mean_anion_shifts_from_fluorite_A": {"tetragonal_along_a": 0.338, "polar_along_c": 0.28, "antipolar_along_c": 0.284}, "rms_shift_from_the_pure_phase_A": 0.11}, "r²SCAN": {"a_b_c_A": [5.274, 5.076, 5.116]}, "PBEsol": {"a_b_c_A": [5.255, 5.062, 5.098]}, "LDA": {"a_b_c_A": [5.207, 5.021, 5.053]}, "gap_eV": {"r²SCAN+rVV10": 4.9, "r²SCAN": 4.91, "PBEsol": 4.32, "LDA": 4.31, "HSE06": 6.07}, "lowest_sites_found": [{"what": "F", "bonded_sites": ["Hf", "Hf", "Y"], "nearest_dopant_A": 2.1}, {"what": "F", "bonded_sites": ["Hf", "Hf", "Y"], "nearest_dopant_A": 2.0}, {"what": "F", "bonded_sites": ["Hf", "Hf", "Y"], "nearest_dopant_A": 2.1}, {"what": "F", "bonded_sites": ["Hf", "Hf", "Hf"], "nearest_dopant_A": 4.4}]}, "monoclinic (P2₁/c)": {"search": "PET-MAD relaxed 251 starts, of which 251 kept this phase, and r²SCAN+rVV10 refined 16.", "r²SCAN+rVV10": {"a_b_c_A": [5.312, 5.155, 5.204], "angles_deg": [90.0, 90.0, 99.3], "volume_per_cation_site_A3": 35.16, "by_element": {"Y": {"coordination": 6.8, "bond_A": 2.248, "bader_charge_e": 2.25}, "Hf": {"coordination": 6.7, "bond_A": 2.128, "bader_charge_e": 2.72}, "O": {"coordination": 3.4, "bond_A": 2.136, "bader_charge_e": -1.37}, "F": {"coordination": 2.9, "bond_A": 2.204, "bader_charge_e": -0.81}}}, "r²SCAN": {"a_b_c_A": [5.339, 5.176, 5.204], "angles_deg": [90.0, 90.0, 99.4]}, "PBEsol": {"a_b_c_A": [5.315, 5.159, 5.198], "angles_deg": [90.0, 90.0, 99.5]}, "LDA": {"a_b_c_A": [5.26, 5.111, 5.161], "angles_deg": [90.0, 90.0, 99.5]}, "gap_eV": {"r²SCAN+rVV10": 4.7, "r²SCAN": 4.73, "PBEsol": 4.12, "LDA": 4.08, "HSE06": 5.83}, "last_filled_and_first_empty_levels'_shifts_from_the_polar_phase_eV": {"HSE06": [0.01, -0.23]}, "lowest_sites_found": [{"what": "F", "bonded_sites": ["Hf", "Hf", "Y"], "nearest_dopant_A": 2.0}, {"what": "F", "bonded_sites": ["Hf", "Hf", "Y"], "nearest_dopant_A": 2.1}, {"what": "F", "bonded_sites": ["Hf", "Hf", "Y"], "nearest_dopant_A": 2.0}, {"what": "F", "bonded_sites": ["Hf", "Hf", "Y"], "nearest_dopant_A": 2.0}]}, "antipolar orthorhombic (Pbca)": {"search": "PET-MAD relaxed 251 starts, of which 251 kept this phase, and r²SCAN+rVV10 refined 18.", "r²SCAN+rVV10": {"a_b_c_A": [5.248, 5.046, 5.105], "volume_per_cation_site_A3": 33.79, "by_element": {"Y": {"coordination": 6.9, "bond_A": 2.264, "bader_charge_e": 2.26}, "Hf": {"coordination": 6.8, "bond_A": 2.133, "bader_charge_e": 2.73}, "O": {"coordination": 3.4, "bond_A": 2.139, "bader_charge_e": -1.37}, "F": {"coordination": 2.8, "bond_A": 2.232, "bader_charge_e": -0.82}}}, "r²SCAN": {"a_b_c_A": [5.259, 5.061, 5.12]}, "PBEsol": {"a_b_c_A": [5.245, 5.045, 5.102]}, "LDA": {"a_b_c_A": [5.201, 5.002, 5.057]}, "gap_eV": {"r²SCAN+rVV10": 4.86, "r²SCAN": 4.85, "PBEsol": 4.27, "LDA": 4.26, "HSE06": 6.02}, "last_filled_and_first_empty_levels'_shifts_from_the_polar_phase_eV": {"HSE06": [-0.07, -0.12]}, "lowest_sites_found": [{"what": "F", "bonded_sites": ["Hf", "Hf", "Y"], "nearest_dopant_A": 2.1}, {"what": "F", "bonded_sites": ["Hf", "Hf", "Y"], "nearest_dopant_A": 2.0}, {"what": "F", "bonded_sites": ["Hf", "Hf", "Hf"], "nearest_dopant_A": 3.5}, {"what": "F", "bonded_sites": ["Hf", "Hf", "Y"], "nearest_dopant_A": 2.1}]}, "tetragonal (P4₂/nmc)": {"search": "PET-MAD relaxed 307 starts, of which 300 kept this phase, and r²SCAN+rVV10 refined 18.", "r²SCAN+rVV10": {"a_b_c_A": [5.218, 5.1, 5.096], "volume_per_cation_site_A3": 33.9, "by_element": {"Y": {"coordination": 7.5, "bond_A": 2.31, "bader_charge_e": 2.27}, "Hf": {"coordination": 6.6, "bond_A": 2.131, "bader_charge_e": 2.74}, "O": {"coordination": 3.4, "bond_A": 2.146, "bader_charge_e": -1.37}, "F": {"coordination": 2.3, "bond_A": 2.152, "bader_charge_e": -0.81}}, "rms_shift_from_the_pure_phase_A": 0.26, "share_of_Hf_and_Zr_with_eight_bonds_of_those_that_vacancies_allow": 0.54}, "r²SCAN": {"a_b_c_A": [5.254, 5.121, 5.104]}, "PBEsol": {"a_b_c_A": [5.211, 5.098, 5.094]}, "LDA": {"a_b_c_A": [5.15, 5.053, 5.051]}, "gap_eV": {"r²SCAN+rVV10": 5.02, "r²SCAN": 4.83, "PBEsol": 4.46, "LDA": 4.44, "HSE06": 6.19}, "last_filled_and_first_empty_levels'_shifts_from_the_polar_phase_eV": {"HSE06": [-0.06, 0.06]}, "lowest_sites_found": [{"what": "F", "bonded_sites": ["Hf", "Hf", "Hf", "Y"], "nearest_dopant_A": 2.4}, {"what": "F", "bonded_sites": ["Hf", "Hf", "Hf", "Hf"], "nearest_dopant_A": 4.2}, {"what": "F", "bonded_sites": ["Hf", "Hf", "Hf", "Y"], "nearest_dopant_A": 2.1}, {"what": "F", "bonded_sites": ["Hf", "Hf", "Hf", "Hf"], "nearest_dopant_A": 4.3}]}, "non-polar orthorhombic (Pbcn)": {"search": "PET-MAD relaxed 251 starts, of which 251 kept this phase, and r²SCAN+rVV10 refined 18.", "r²SCAN+rVV10": {"a_b_c_A": [5.627, 4.999, 5.203], "volume_per_cation_site_A3": 36.59, "by_element": {"Y": {"coordination": 6.2, "bond_A": 2.247, "bader_charge_e": 2.29}, "Hf": {"coordination": 5.8, "bond_A": 2.082, "bader_charge_e": 2.73}, "O": {"coordination": 2.9, "bond_A": 2.089, "bader_charge_e": -1.37}, "F": {"coordination": 2.9, "bond_A": 2.218, "bader_charge_e": -0.82}}}, "r²SCAN": {"a_b_c_A": [5.714, 4.977, 5.245]}, "PBEsol": {"a_b_c_A": [5.644, 4.992, 5.206]}, "gap_eV": {"r²SCAN+rVV10": 5.53, "r²SCAN": 5.46, "PBEsol": 4.91, "HSE06": 6.7}, "last_filled_and_first_empty_levels'_shifts_from_the_polar_phase_eV": {"HSE06": [-0.33, 0.3]}, "lowest_sites_found": [{"what": "F", "bonded_sites": ["Hf", "Hf", "Y"], "nearest_dopant_A": 2.1}, {"what": "F", "bonded_sites": ["Hf", "Y", "Y"], "nearest_dopant_A": 2.0}, {"what": "F", "bonded_sites": ["Hf", "Hf", "Y"], "nearest_dopant_A": 2.0}, {"what": "F", "bonded_sites": ["Hf", "Hf", "Y"], "nearest_dopant_A": 2.0}]}}, "r²SCAN+rVV10_structure_of_the_polar_phase": {"cell_A": [[10.517, 0.0, 0.0], [0.0, 10.128, 0.0], [0.0, 0.0, 10.201]], "fractional_positions": {"Y": "0.0054 0.0065 0.0079; 0.2318 0.5103 0.2556; 0.5092 0.5080 0.5053; 0.4950 0.7428 0.7563", "Hf": "0.0142 0.0078 0.4999; 0.9923 0.2389 0.2549; 0.9801 0.2458 0.7504; 0.0174 0.5077 0.9983; 0.0137 0.5099 0.5036; 0.9825 0.7407 0.2498; 0.9836 0.7414 0.7495; 0.2359 0.0061 0.2537; 0.2267 0.0286 0.7397; 0.2636 0.2337 0.9902; 0.2691 0.2439 0.4961; 0.2342 0.5127 0.7479; 0.2736 0.7265 0.0053; 0.2622 0.7383 0.4953; 0.5167 0.0049 0.0012; 0.5184 0.0103 0.4975; 0.4916 0.2348 0.2492; 0.4846 0.2422 0.7512; 0.5197 0.5038 0.9987; 0.4832 0.7446 0.2522; 0.7365 0.0087 0.2507; 0.7313 0.0105 0.7443; 0.7625 0.2356 0.9925; 0.7682 0.2445 0.4977; 0.7255 0.5223 0.2557; 0.7362 0.5085 0.7507; 0.7690 0.7367 0.9968; 0.7663 0.7429 0.5018", "O": "0.1420 0.1458 0.1284; 0.1194 0.1454 0.3760; 0.1280 0.1541 0.6217; 0.1213 0.1451 0.8692; 0.0569 0.4042 0.1739; 0.1764 0.4095 0.4443; 0.0647 0.4150 0.6873; 0.1840 0.4080 0.9327; 0.1239 0.6513 0.1215; 0.1116 0.6497 0.3800; 0.1297 0.6495 0.6254; 0.1239 0.6462 0.8735; 0.0693 0.9108 0.1984; 0.1866 0.9167 0.4415; 0.0695 0.9145 0.6847; 0.3862 0.1084 0.1215; 0.3702 0.1042 0.3712; 0.3781 0.1070 0.6211; 0.3638 0.1005 0.8703; 0.4188 0.3402 0.4058; 0.3214 0.3434 0.6750; 0.4330 0.3333 0.9336; 0.3880 0.6071 0.1232; 0.3659 0.6216 0.3740; 0.3670 0.6170 0.6287; 0.3694 0.5953 0.8805; 0.3151 0.8391 0.1821; 0.4322 0.8451 0.4352; 0.4239 0.8426 0.9423; 0.6371 0.1431 0.1232; 0.6195 0.1455 0.3719; 0.6322 0.1549 0.6222; 0.6142 0.1417 0.8745; 0.5657 0.4081 0.1783; 0.6847 0.4046 0.4199; 0.5688 0.4100 0.6986; 0.6864 0.4056 0.9346; 0.6298 0.6484 0.1268; 0.6223 0.6545 0.3724; 0.6442 0.6419 0.6264; 0.6277 0.6358 0.8826; 0.5674 0.9139 0.1827; 0.6855 0.9135 0.4290; 0.5663 0.9245 0.6732; 0.6790 0.9038 0.9232; 0.8782 0.1237 0.1317; 0.8688 0.1063 0.3761; 0.8831 0.1068 0.6243; 0.8590 0.1098 0.8696; 0.9331 0.3427 0.4249; 0.8198 0.3433 0.6741; 0.9321 0.3370 0.9316; 0.8772 0.6023 0.1256; 0.8657 0.6079 0.3759; 0.8845 0.6084 0.6256; 0.8729 0.5981 0.8736; 0.8219 0.8474 0.1709; 0.9327 0.8419 0.4304; 0.8185 0.8438 0.6785; 0.9319 0.8277 0.9249", "F": "0.1871 0.9038 0.9242; 0.3180 0.3335 0.1680; 0.3105 0.8515 0.6826; 0.8109 0.3469 0.1815"}}, "notes_on_the_results": {"doubts": ["The cell that is listed as tetragonal is so only on average. It has distorted with the cell's own period, and only 54% of the Hf and Zr that could have eight bonds keep them. An undistorted tetragonal phase would lie higher.", "In LDA, the Pbcn phase relaxed to a structure nearer to the polar phase. It ended 0.09 Å rms from the pure polar phase, with 0 atoms over 0.7 Å from its sites, and 4% of the way to another variant of it."]}, "run_times": ["one phase's search with PET-MAD, and its r²SCAN+rVV10 relaxations in our DFT code, 20 runs (96 atoms): 867 to 6,170 s each on 8 vCPUs (AMD EPYC, Intel Xeon).", "tighter r²SCAN+rVV10 relaxations of the phases in our DFT code, 15 runs (96 atoms): 62 to 293 s each on 8 vCPUs (AMD EPYC, Intel Xeon).", "r²SCAN+rVV10 single points in our DFT code, with a search for lower electronic states and Bader charges (96 atoms): 2,198 s on 8 vCPUs (Intel Xeon).", "the phases, bands and saddle relaxed again in r²SCAN, in our DFT code, with steps from PET-MAD (96 atoms): 1,993 s on 8 vCPUs (AMD EPYC).", "tighter r²SCAN relaxations of the phases in our DFT code (96 atoms): 305 s on 8 vCPUs (Intel Xeon).", "r²SCAN single points in our DFT code, with a search for lower electronic states (96 atoms): 810 s on 8 vCPUs (Intel Xeon).", "the phases, bands and saddle relaxed again in PBEsol, in our DFT code, with steps from PET-MAD (96 atoms): 1,279 s on 8 vCPUs (Intel Xeon).", "tighter PBEsol relaxations of the phases in our DFT code (96 atoms): 1,319 s on 8 vCPUs (Intel Xeon).", "PBEsol single points in our DFT code, with a search for lower electronic states (96 atoms): 430 s on 8 vCPUs (Intel Xeon).", "the phases, bands and saddle relaxed again in LDA, in our DFT code, with steps from PET-MAD (96 atoms): 3,886 s on 8 vCPUs (Intel Xeon).", "tighter LDA relaxations of the phases in our DFT code (96 atoms): 154 s on 8 vCPUs (AMD EPYC).", "LDA single points in our DFT code, with a search for lower electronic states (96 atoms): 178 s on 8 vCPUs (Intel Xeon).", "HSE06 single points in our DFT code, with a search for lower electronic states (96 atoms): 2,625 s on 16 vCPUs (AMD EPYC).", "r²SCAN+rVV10 single points in our DFT code, with a search for lower electronic states, 3 runs (96 atoms): 300 to 342 s each on 8 vCPUs (AMD EPYC, Intel Xeon).", "HSE06 single points in our DFT code, with a search for lower electronic states, 2 runs (96 atoms): 19 to 95 s each on one H100."]}